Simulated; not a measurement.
{"formula": "Mg8Ga3Sn2", "space_group": "Cmmm", "property": "plasma frequency and Fermi velocity", "method": {"name": "r²SCAN", "program": "The DFT code and BoltzTraP2 26.3.1", "known_error": "In our tests on 28 metals, its plasma frequencies missed the measured ones by 13% in the median and were mostly too high, most of all in the magnets Fe and FeSn, at 1.7 and 2.6 times the measured."}, "notes": ["BoltzTraP2 interpolated the bands from 6105 irreducible k-points. The sums over the Fermi surface are at 300 K, without spin–orbit coupling. The plasma frequency is Drude's, unscreened. All electrons are taken to have one mean free path λ, which isn't calculated. Correlations that make electrons heavier are left out."], "values": {"plasma_frequency_eV": 3.07, "rms_fermi_velocity_1e5_m_per_s": 5.75, "resistivity_times_mean_free_path_1e-16_ohm_m2": 31.9, "lowest_plasma_frequency_eV": 2.48, "highest_plasma_frequency_eV": 3.5, "resistivity_times_mean_free_path_along_best_axis_1e-16_ohm_m2": 25.5, "resistivity_times_mean_free_path_along_worst_axis_1e-16_ohm_m2": 46.3}, "structure": {"cell": {"a": 9.387, "b": 13.598, "c": 4.677}, "sites": [["Mg", "4i", 0, 0.1176, 0], ["Mg", "4i", 0, 0.3748, 0], ["Mg", "8q", 0.2471, 0.1214, 0.5], ["Ga", "2c", 0.5, 0, 0.5], ["Ga", "4g", 0.2501, 0, 0], ["Sn", "4j", 0, 0.2473, 0.5]], "relaxed_in": "r²SCAN", "starting_structure": "a calculated one from the Alexandria database"}, "ground_state": {"method": "r²SCAN", "program": "dft", "energy_above_hull_meV_per_atom": 68, "magnetic_order": "none"}, "notes_on_the_results": {"notes": ["The plasma frequency is 3.50 eV along c, 3.15 along a and 2.48 along b, with a root mean square of 3.07. On their own k-mesh, these sums have 0.25 states per eV and atom at the Fermi level.", "The resistivity times λ is 25.5 × 10⁻¹⁶ Ω m² along c, 30.2 along a and 46.3 along b, with a harmonic mean of 31.9."]}, "run_times": {"this_property": ["r²SCAN single point with band energies, 13 runs (13 atoms, 144 k-points): from 8 s (bands at 54 k-points) to 74 s (bands at 2,200 k-points) on 16 vCPUs (AMD EPYC), summing to 7.1 min.", "BoltzTraP2, band interpolation and Boltzmann transport, 5 runs (13 atoms, 7 bands): from 4 s (54 irreducible k-points) to 30 s (2,200 irreducible k-points) on 4 vCPUs (AMD EPYC), summing to 52 s.", "BoltzTraP2, band interpolation and Boltzmann transport (13 atoms, 7 bands, 6,105 irreducible k-points): 2.0 min on 32 vCPUs (Intel Xeon).", "Together these used 3.0 vCPU-hours."]}}